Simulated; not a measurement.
{"material": "amorphous SiO₂", "defect": "Re in place of Si", "method": "These results are calculated by density functional theory, in the hybrid HSE06 unless a key names another functional. The film is modelled by 6 periodic cells, with no surface, which were chosen from 12 for a low energy, a wide gap and few dangling bonds. First the learned potential PET-MAD-S 1.6 quenched them from the melt at about 80 K/ps, with springs to keep hot anions from pairing. r²SCAN then aged each by keeping whichever of over 100 local disturbances lowered it, and r²SCAN+rVV10 relaxed it to zero stress. Plain r²SCAN then relaxed its atoms once more. Each site is a random Si atom of a cell. The film only relaxes about the defect, and isn't melted or annealed with it, so an impurity that was there during growth may be bonded otherwise. Our plane-wave PAW DFT code relaxed each charge at fixed volume and spin, first in r²SCAN (500 eV) from distorted starts and from the neighbouring charges' structures, and then in HSE06 (450 eV) from the best of those, at the k-point (¼, ¼, ¼), with Γ too for the band edges. Spin–orbit coupling and zero-point motion are left out. Charged cells have Kumagai and Oba's correction, and vertical levels that of Gake et al., both in our own code, with the film's dielectric constants from perturbation theory in r²SCAN, at Γ in one to three of its cells.", "known_error": "In our tests, mostly on vacancies, H and main-group guests in oxides and nitrides, a site's thermodynamic level in HSE06 moved by 0.05 eV in VASP at the same structures (root mean square), by 0.2 in a cell four times as large, and by 0.2 with 60% more starts, which moved a mean of six sites by 0.1. Most hardly moved, and a few by 1 eV or more. Those starts moved HSE06's vertical levels by 0.4 eV, and formation energies in both HSE06 and r²SCAN by 0.2, apart from two sites in Si₃N₄. Where we compared them, HSE06's gaps of such cells lay from about 1.5 eV under measured ones (SiO₂ and AlN) to about 1 over (Nb₂O₅), so whether a level near an edge is in a real film's gap isn't settled.", "check_against_measurements": "In HSE06, eleven vertical levels in amorphous oxides were 0.9 eV from measured absorption, photoemission and detrapping energies (root mean square), which misses our bar of 0.6, though an absorption also has the attraction that these leave out. The error in a change was 1.2 eV, against 2.1 for predicting none. HSE06's thermodynamic levels in two silicate glasses failed against redox potentials in melts: under 80% of pairs were in order, and changes were worse than predicting none. A melt compensates each charge and these cells don't, and the errors follow the defect's charge, by about 1 eV for each unit.", "warnings": ["Some of these results are doubtful; see the notes after them."], "definitions": "A level is the Fermi level at which two relaxed charges are equal in energy, whatever barrier lies between them. A vertical level keeps the atoms of its first charge, and has no attraction between electron and hole. Each method's edges are its own highest filled and lowest empty levels of the same cell with nothing added. They can be tail states, and they and the film's own traps can lie on the miscoordinated atoms that a fast quench leaves. U is the level at which a charge gains an electron less that at which it loses one. It is given only at sites where every carrier is on or beside the defect, and the spin on the Re changes in both steps with no bond between anions made or broken, so its mean needn't be the difference of the mean levels. A carrier counts as spread if under about half of it lies in a sphere of 15 atoms' volume. So small a cell can't hold a shallow, hydrogen-like state. A state with no unpaired electron is spin-restricted. Each method has its own state of each charge, which is the lowest that it found, except that one with a spread carrier has to be 0.7 eV lower to count, and one with a carrier trapped elsewhere 0.5 eV. Charges that weren't tried can be lower, as the film itself can trap further carriers. A bond is any contact within 0.45 Å of the covalent radii's sum that no third atom bridges at over 80°. Formation energies have the Fermi level at the method's own valence edge, and exchange atoms with hcp Re and Si. They leave out what the glass itself gained, where undoing the defect shows a gain. If the Re held all the change, its formal valence would be the charge plus 4. An atom's spin or share is that in its Voronoi cell.", "charges_tried": ["+2", "+1", "0", "−1"], "charges_left_out_as_too_large_for_the_cell": ["+3"], "site": "5 of 6", "place_angstrom": [9.28, 6.15, 6.92], "bonds_of_the_Si_that_was_there_in_r2scan": "O at 1.60, O at 1.61, O at 1.61, O at 1.64 Å", "the_host_cells_atoms_by_number_of_bonds_in_r2scan": {"O": {"2": 72}, "Si": {"4": 36}}, "structure_before_relaxing_made_from_the_r2scan_host": {"lattice_angstrom": [[11.877, -0.06, -0.297], [-0.068, 11.385, -0.465], [-0.317, -0.476, 11.243]], "positions_angstrom": {"O1": [5.76, 6.25, 10.24], "O2": [6.48, -0.36, 7.38], "O3": [9.84, 4.15, 0.96], "O4": [4.8, 6.81, 7.69], "O5": [5.25, 3.54, -0.12], "O6": [11.4, 9.49, 7.95], "O7": [1.22, 1.02, 10.57], "O8": [0.94, 4.47, 8.99], "O9": [3.06, 2.71, 9.34], "O10": [4.76, 6.53, 3.7], "O11": [6.75, 5.13, 1.15], "O12": [8.39, 1.08, 6.36], "O13": [3.46, 5.29, 9.33], "O14": [11.2, 0.19, 5.59], "O15": [4.84, 10.05, 8.8], "O16": [8.43, 9.53, -0.23], "O17": [0.31, 7.93, 6.27], "O18": [10.52, 5.15, 7.31], "O19": [1.69, 4.62, 3.09], "O20": [1.73, 10.85, 5.32], "O21": [11.64, 9.66, 3.37], "O22": [7.74, 4.56, 10.16], "O23": [7.79, 10.16, 4.8], "O24": [3.38, 1.71, 6.04], "O25": [1.14, 8.69, 1.66], "O26": [3.09, -0.08, 7.99], "O27": [7.16, 10.96, 9.42], "O28": [11.54, 10.78, 1.01], "O29": [11.13, 3.67, 3.34], "O30": [5.88, 9.14, 3.41], "O31": [1.48, 3.14, 5.09], "O32": [8.21, 7.13, 0.59], "O33": [2.55, 6.49, 1.58], "O34": [5.38, 1.32, 9.15], "O35": [4.0, 4.14, 4.92], "O36": [0.9, 0.68, 3.74], "O37": [10.39, 8.42, 1.27], "O38": [9.08, 2.22, 2.79], "O39": [0.43, 2.06, 1.6], "O40": [10.5, 5.2, 9.89], "O41": [5.85, 4.47, 8.34], "O42": [8.43, 3.48, 5.41], "O43": [0.14, 6.98, 8.76], "O44": [8.76, 6.06, 5.4], "O45": [2.18, 11.55, 1.0], "O46": [9.72, 10.61, 9.69], "O47": [0.37, 5.49, 5.24], "O48": [2.37, 10.06, 9.78], "O49": [11.27, 2.87, 10.47], "O50": [2.61, 6.65, 6.09], "O51": [4.87, 4.12, 2.52], "O52": [2.78, 4.05, 7.15], "O53": [8.74, 4.79, 3.16], "O54": [9.83, 7.63, 7.18], "O55": [2.08, 3.88, 0.6], "O56": [8.58, 0.67, 0.89], "O57": [3.46, 8.61, 2.96], "O58": [8.94, 10.24, 7.17], "O59": [8.21, 9.15, 2.38], "O60": [2.93, 8.65, 7.65], "O61": [7.23, 0.16, 3.11], "O62": [4.5, 8.36, 5.51], "O63": [6.49, 4.88, 4.53], "O64": [12.04, 5.45, 0.88], "O65": [10.86, 0.6, 8.24], "O66": [10.53, 2.55, 6.63], "O67": [8.22, 3.13, 7.99], "O68": [8.02, 5.79, 7.86], "O69": [1.38, 7.4, 3.87], "O70": [1.12, 1.52, 7.31], "O71": [4.06, 1.26, -0.15], "O72": [6.72, 2.42, 1.75], "Si73": [2.38, 0.64, 6.76], "Si74": [1.17, 6.89, 5.38], "Si75": [8.08, 4.83, 4.62], "Si76": [5.0, 4.93, 3.92], "Si77": [8.91, 2.57, 6.63], "Si78": [0.38, 11.02, 4.43], "Si79": [1.68, 5.13, 1.58], "Si80": [2.34, -0.01, 11.17], "Si81": [4.96, 5.73, 8.9], "Si82": [11.41, 1.22, 6.86], "Si83": [0.97, 2.71, 0.21], "Si84": [2.16, 7.78, 2.51], "Si85": [0.64, 4.23, 4.26], "Si86": [2.52, 4.12, 8.73], "Si87": [3.27, 9.99, 8.44], "Si88": [7.87, 1.35, 2.16], "Si89": [11.62, 9.34, 1.76], "Si90": [11.41, 7.98, 7.39], "Si91": [5.91, 3.77, 1.33], "Si92": [10.19, 10.55, 8.15], "Si93": [8.62, 11.03, -0.79], "Si94": [7.47, 4.44, 8.57], "Si95": [5.99, -0.18, 8.91], "Si96": [4.7, 8.15, 3.91], "Si97": [3.75, 7.59, 6.74], "Si98": [-0.37, 5.43, 8.9], "Si99": [9.73, 3.69, 2.53], "Si100": [0.83, 0.6, 2.14], "Si101": [4.27, 1.99, 10.14], "Si102": [7.25, 6.03, -0.09], "Si103": [7.87, 10.96, 6.2], "Si104": [8.8, 8.56, 1.0], "Si105": [10.65, 4.21, 11.17], "Si106": [7.23, 10.04, 3.3], "Si107": [2.95, 3.27, 5.77], "Re108": [9.28, 6.15, 6.92]}}, "gap_in_hse06_ev": 7.45, "gap_in_r2scan_ev": 6.3, "levels": [{"charges": "+2/+1", "above_valence_edge_in_hse06_ev": 1.15, "below_conduction_edge_in_hse06_ev": 6.3, "above_valence_edge_in_r2scan_ev": 0.52}, {"charges": "+1/0", "above_valence_edge_in_hse06_ev": 3.59, "below_conduction_edge_in_hse06_ev": 3.86, "above_valence_edge_in_r2scan_ev": 2.84}, {"charges": "0/−1", "above_valence_edge_in_hse06_ev": 5.88, "below_conduction_edge_in_hse06_ev": 1.57, "above_valence_edge_in_r2scan_ev": 4.83}], "vertical_levels": [{"from_charge": "+2", "to_charge": "+1", "above_valence_edge_in_hse06_ev": 2.32, "below_conduction_edge_in_hse06_ev": 5.13}, {"from_charge": "+1", "to_charge": "+2", "above_valence_edge_in_hse06_ev": 0.0, "below_conduction_edge_in_hse06_ev": 7.45, "notes_on_hse06": ["Here it lies within the valence band."]}, {"from_charge": "+1", "to_charge": "0", "above_valence_edge_in_hse06_ev": 5.07, "below_conduction_edge_in_hse06_ev": 2.38}, {"from_charge": "0", "to_charge": "+1", "above_valence_edge_in_hse06_ev": 2.06, "below_conduction_edge_in_hse06_ev": 5.39}, {"from_charge": "0", "to_charge": "−1", "above_valence_edge_in_hse06_ev": 7.21, "below_conduction_edge_in_hse06_ev": 0.24}, {"from_charge": "−1", "to_charge": "0", "above_valence_edge_in_hse06_ev": 4.05, "below_conduction_edge_in_hse06_ev": 3.4}], "u_by_charge_in_hse06_ev": {"+1": 2.44, "0": 2.29}, "states_in_hse06": [{"charge": "+2", "unpaired_electrons": 1, "carriers": "on or beside the defect", "lowest_of_the_charges_tried_at_fermi_levels": "below 1.15 eV", "formation_energy_in_r2scan_ev": 3.86, "correction_included_in_hse06_ev": 2.06, "bonds_of_the_added_Re": "O at 1.77, O at 1.78, O at 1.78, O at 1.80, O at 2.26 Å", "atoms_with_most_spin": [{"atom": "Re108", "spin": 0.67}, {"atom": "O54", "spin": 0.12, "from_the_added_atom_angstrom": 1.8, "bonds": "Si at 1.72, Re at 1.78 Å"}, {"atom": "O68", "spin": 0.11, "from_the_added_atom_angstrom": 1.8, "bonds": "Si at 1.72, Re at 1.77 Å"}], "unpaired_electrons_tried_in_either_method": [1, 3], "starts": {"HSE06": 1, "r²SCAN": 8}, "largest_force_ev_per_angstrom": 0.022, "relaxed_positions_of_atoms_that_moved_over_0.15_angstrom": {"O10": [4.93, 6.48, 3.76], "O12": [8.29, 1.29, 6.2], "O18": [10.68, 5.15, 7.29], "O42": [8.63, 4.03, 5.79], "O44": [8.37, 6.32, 5.15], "O58": [8.96, 10.43, 7.07], "O63": [6.43, 4.52, 4.46], "Si75": [7.96, 4.82, 4.49], "Si94": [7.4, 4.33, 8.7], "Si98": [-0.27, 5.46, 9.02], "Si103": [7.85, 11.12, 6.11], "Re108": [9.24, 6.01, 6.69]}}, {"charge": "+1", "unpaired_electrons": 2, "carriers": "on or beside the defect", "lowest_of_the_charges_tried_at_fermi_levels": "above 1.15 eV and below 3.59 eV", "formation_energy_in_r2scan_ev": 4.38, "correction_included_in_hse06_ev": 0.6, "bonds_of_the_added_Re": "O at 1.80, O at 1.85, O at 1.85, O at 1.86, O at 2.23 Å", "atoms_with_most_spin": [{"atom": "Re108", "spin": 1.39}, {"atom": "O54", "spin": 0.2, "from_the_added_atom_angstrom": 1.9, "bonds": "Si at 1.65, Re at 1.85 Å"}, {"atom": "O18", "spin": 0.13, "from_the_added_atom_angstrom": 1.9, "bonds": "Si at 1.66, Re at 1.85 Å"}, {"atom": "O68", "spin": 0.11, "from_the_added_atom_angstrom": 1.8, "bonds": "Si at 1.67, Re at 1.80 Å"}], "unpaired_electrons_tried_in_either_method": [0, 2], "starts": {"HSE06": 1, "r²SCAN": 9}, "largest_force_ev_per_angstrom": 0.035, "relaxed_positions_of_atoms_that_moved_over_0.15_angstrom": {"O2": [6.48, -0.22, 7.31], "O8": [1.03, 4.55, 9.09], "O12": [8.26, 1.31, 6.18], "O18": [10.77, 5.15, 7.3], "O23": [7.79, 10.31, 4.74], "O42": [8.6, 4.03, 5.77], "O44": [8.45, 6.35, 5.06], "O58": [8.95, 10.46, 7.06], "O63": [6.44, 4.57, 4.44], "Si75": [7.98, 4.88, 4.47], "Si94": [7.41, 4.35, 8.7], "Si98": [-0.27, 5.51, 9.0], "Si103": [7.84, 11.14, 6.1], "Re108": [9.22, 5.96, 6.7]}}, {"charge": "0", "unpaired_electrons": 3, "carriers": "on or beside the defect", "lowest_of_the_charges_tried_at_fermi_levels": "above 3.59 eV and below 5.88 eV", "formation_energy_in_r2scan_ev": 7.22, "bonds_of_the_added_Re": "O at 1.87, O at 1.87, O at 1.95, O at 2.00, O at 2.23 Å", "atoms_with_most_spin": [{"atom": "Re108", "spin": 2.19}, {"atom": "O44", "spin": 0.17, "from_the_added_atom_angstrom": 2.0, "bonds": "Si at 1.59, Re at 2.00 Å"}, {"atom": "O54", "spin": 0.17, "from_the_added_atom_angstrom": 1.9, "bonds": "Si at 1.62, Re at 1.87 Å"}, {"atom": "O18", "spin": 0.17, "from_the_added_atom_angstrom": 1.9, "bonds": "Si at 1.59, Re at 1.95 Å"}], "other_minima": [{"uncorrected_energy_over_this_in_hse06_ev": 0.39, "unpaired_electrons": 1}], "unpaired_electrons_tried_in_either_method": [1, 3], "starts": {"HSE06": 3, "r²SCAN": 15}, "largest_force_ev_per_angstrom": 0.05, "relaxed_positions_of_atoms_that_moved_over_0.15_angstrom": {"O8": [1.06, 4.62, 9.23], "O10": [4.95, 6.4, 3.77], "O12": [8.26, 1.28, 6.19], "O17": [0.5, 7.97, 6.35], "O18": [10.8, 5.06, 7.44], "O31": [1.35, 3.17, 5.21], "O35": [3.85, 4.12, 4.89], "O40": [10.54, 5.28, 10.02], "O42": [8.58, 3.99, 5.72], "O43": [0.1, 7.11, 8.88], "O44": [7.94, 6.37, 5.14], "O51": [4.69, 4.09, 2.41], "O54": [9.96, 7.64, 6.89], "O57": [3.6, 8.45, 2.93], "O58": [8.92, 10.43, 7.09], "O63": [6.36, 4.29, 4.38], "Si75": [7.81, 4.9, 4.53], "Si76": [4.9, 4.77, 3.87], "Si96": [4.82, 8.03, 3.91], "Si98": [-0.29, 5.53, 9.06], "Si103": [7.83, 11.12, 6.12], "Re108": [9.31, 5.92, 6.53]}}, {"charge": "−1", "unpaired_electrons": 2, "carriers": "on or beside the defect", "lowest_of_the_charges_tried_at_fermi_levels": "above 5.88 eV", "formation_energy_in_r2scan_ev": 12.05, "correction_included_in_hse06_ev": 0.25, "bonds_of_the_added_Re": "O at 1.86, O at 1.89, O at 1.93, O at 2.03 Å", "atoms_with_most_spin": [{"atom": "Re108", "spin": 1.56}, {"atom": "O18", "spin": 0.1, "from_the_added_atom_angstrom": 2.0, "bonds": "Si at 1.58, Re at 2.03 Å"}, {"atom": "O68", "spin": 0.1, "from_the_added_atom_angstrom": 1.9, "bonds": "Si at 1.58, Re at 1.89 Å"}], "other_minima": [{"uncorrected_energy_over_this_in_hse06_ev": 0.04, "unpaired_electrons": 0}, {"uncorrected_energy_over_this_in_hse06_ev": 0.06, "unpaired_electrons": 4}, {"uncorrected_energy_over_this_in_hse06_ev": 0.11, "unpaired_electrons": 2}], "unpaired_electrons_tried_in_either_method": [0, 2, 4], "starts": {"HSE06": 4, "r²SCAN": 21}, "largest_force_ev_per_angstrom": 0.024, "relaxed_positions_of_atoms_that_moved_over_0.15_angstrom": {"O3": [9.83, 4.36, 1.1], "O4": [4.98, 6.72, 7.7], "O10": [4.91, 6.42, 3.71], "O17": [0.83, 8.07, 6.34], "O18": [10.42, 5.19, 7.47], "O30": [6.0, 9.07, 3.31], "O38": [8.98, 2.41, 2.81], "O40": [10.56, 5.36, 10.05], "O41": [5.79, 4.29, 8.51], "O42": [8.29, 3.54, 5.54], "O44": [7.48, 6.33, 5.37], "O47": [0.52, 5.56, 5.32], "O49": [11.19, 2.96, 10.58], "O50": [2.88, 6.59, 6.02], "O51": [4.65, 4.09, 2.36], "O53": [8.84, 5.0, 3.41], "O54": [10.29, 7.6, 6.32], "O57": [3.62, 8.51, 2.94], "O59": [8.36, 9.22, 2.4], "O60": [3.19, 8.59, 7.65], "O62": [4.72, 8.31, 5.48], "O63": [6.43, 4.33, 4.15], "O67": [8.22, 3.02, 8.11], "O68": [7.8, 5.68, 7.94], "Si74": [1.42, 6.9, 5.4], "Si75": [7.86, 4.89, 4.71], "Si76": [4.95, 4.79, 3.81], "Si90": [11.58, 7.99, 7.2], "Si94": [7.44, 4.32, 8.67], "Si96": [4.87, 8.05, 3.88], "Si97": [3.99, 7.54, 6.72], "Si99": [9.7, 3.87, 2.66], "Si105": [10.65, 4.33, 11.28], "Re108": [8.97, 6.32, 6.6]}}], "notes_on_the_results": {"warnings": ["HSE06 often shares a hole between two O in silica, as at five of our six sites of Al there, where spin resonance finds it on one."]}}